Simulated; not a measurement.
{"formula": "GdClF2", "space_group": "Cmcm", "property": "magnetic ground state among collinear orders", "method": {"name": "r²SCAN", "program": "dft", "known_error": "On compounds whose moments are Gd's in our tests, it told rightly whether a magnet has a net moment or is an antiferromagnet in 74 of 88, and gave a net moment to 14 of the 68 antiferromagnets. Its competing phases and elements may have used any of our builds. Put on one zero, their energies agreed within 0.13 meV per atom in nine of ten, but about one magnetic run in fifty ended in another state."}, "notes": ["The moments are spins alone, and a site's is that within a sphere whose radius is about 0.4 of its atom's shortest bond.", "The gap of a halide in r²SCAN is typically 25 to 35% too narrow, by our tests."], "caution": "Some of these results are doubtful; see the notes after them.", "values": {"magnetic_order": "ferromagnetic", "kind_of_order_is_decided_in_this_method": false, "net_moment_μB_per_formula_unit": 7.0, "magnetisation_T": 1.24, "site_moments_μB": {"Gd": 6.89}, "list_of_orders": [{"order": "spins opposed in none of the Gd–Gd pairs at 3.80 Å, none at 3.97 Å, all at 5.32 Å and all at 5.87 Å", "energy_meV_per_magnetic_atom": -0.1}, {"order": "parallel spins", "energy_meV_per_magnetic_atom": 0}, {"order": "spins opposed in none of the Gd–Gd pairs at 3.80 Å, half at 3.97 Å, all at 5.32 Å and half at 5.87 Å", "energy_meV_per_magnetic_atom": 0.2}, {"order": "spins opposed in none of the Gd–Gd pairs at 3.80 Å, half at 3.97 Å, none at 5.32 Å and half at 5.87 Å", "energy_meV_per_magnetic_atom": 0.3}, {"order": "spins opposed in all of the Gd–Gd pairs at 3.80 Å, half at 3.97 Å, half at 5.32 Å and half at 5.87 Å", "energy_meV_per_magnetic_atom": 0.3}]}, "structure": {"cell": {"a": 3.798, "b": 9.931, "c": 6.955}, "sites": [["Gd", "4c", 0, 0.238, 0.25], ["Cl", "4c", 0, 0.9535, 0.25], ["F", "8f", 0, 0.3199, 0.5668]], "relaxed_in": "r²SCAN", "starting_structure": "a calculated one, made by putting other elements into a structure from the Materials Project or the Crystallography Open Database and relaxing it with the learned potential PET-OMat"}, "ground_state": {"method": "r²SCAN", "program": "dft", "energy_above_hull_meV_per_atom": 0}, "notes_on_the_results": {"notes": ["By their coarse meshes of k-points, the list's energies can be several meV off.", "The lowest orders that were compared lie within 1 meV per magnetic atom of each other, so in this method the crystal would order only below about 10 K, if at all, unless other pairs of spins couple more strongly.", "The magnetic order is undecided, since the lowest states are too close to rank with confidence. One of them has opposed spins and no net moment, and the values are for another.", "No state is clearly lower than this one, of those found from ten collinear starts. The list's distances and energies, per Gd, are from rougher runs with fewer k-points, on the structure relaxed from parallel spins. With the full k-points, and relaxed only where that promised a gain, the best other state lies 0.1 meV per Gd lower. That is so slight that parallel spins are shown by convention. The gap depends on the order: in r²SCAN and on the same k-points, another state, with opposed spins and no net moment, has a gap that is 0.06 eV wider. The list leaves out further states, from +0.3 up."]}}